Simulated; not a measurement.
{"formula": "RbBH4", "space_group": "F-43m", "property": "relaxed structure and ground state", "method": {"name": "optB86b-vdW", "program": "VASP 6.6.1", "in_general": "The crystal is relaxed with density functional theory in VASP, a plane-wave PAW code, using optB86b-vdW, a nonlocal van der Waals functional, with spin. DFT starts from a learned potential's guess (PET-MAD or PET-OMat) where that lies near the starting structure, and from the starting structure too where the guess goes far. A few collinear magnetic orders are tried wherever a moment survives, and the relaxation keeps the starting symmetry unless such an order lowers it. All this is at 0 K, for perfectly ordered crystals, without zero-point energy, spin–orbit coupling or a Hubbard U. VASP gives the energies, forces and stresses, and our own optimiser moves the atoms and the cell, with the stress corrected for the finite cutoff.", "caveats": ["At room temperature it is cubic, with its BH₄ ions oriented at random. This is an ordered cubic model, in which they all have the same orientation."]}, "structure": {"cell": {"a": 6.884}, "sites": [["Rb", "4a", 0, 0, 0], ["B", "4b", 0.5, 0.5, 0.5], ["H", "16e", 0.3965, 0.3965, 0.3965]], "relaxed_in": "optB86b-vdW", "starting_structure": "a calculated one from the Materials Project", "before_relaxation": {"space_group": "F-43m", "cell": {"a": 6.906}, "sites": [["Rb", "4a", 0, 0, 0], ["B", "4b", 0.5, 0.5, 0.5], ["H", "16e", 0.3976, 0.3976, 0.3976]]}}, "values": {"volume_Å3_per_atom": 13.59, "density_g_per_cm3": 2.04, "formation_energy_eV_per_atom": -0.42, "band_gap_eV": 5.93, "least_direct_gap_eV": 6.03, "magnetic_order": "none"}, "notes_on_the_results": {"notes": ["Relaxed RbBH₄: space group F-43m, 6 atoms in the primitive cell, 13.59 Å³ per atom, 2.04 g/cm³", "Neighbours: Rb has 12 H at 2.91 Å. B has 4 H at 1.23 Å. H has 1 B at 1.23 Å and 3 Rb at 2.91 Å.", "Formation energy: −0.420 eV per atom, from bcc Rb (space group Im-3m), α-rhombohedral B (space group R-3m) and H₂ molecules.", "Magnetism: no moments survive from a start with parallel spins.", "Band gap (optB86b-vdW): 5.93 eV, indirect, from Γ to X. The least direct gap is 6.03 eV, at X."]}, "run_times": {"this_calculation": ["The learned potential PET-MAD, first guess at the structure, which DFT may not use (6 atoms): 17 s on 4 vCPUs (Intel Xeon).", "VASP, optB86b-vdW single point, 2 runs (6 atoms): 14 s (4×4×4 k-mesh, spin-polarised, light settings) and 16 s (6×6×6 k-mesh) on 16 vCPUs.", "The learned potential PET-OMat, finite-difference Hessian to precondition DFT's relaxation (6 atoms): 14 s on 4 vCPUs (Intel Xeon).", "VASP, optB86b-vdW relaxation (6 atoms, 4×4×4 k-mesh, 3 steps): 28 s on 16 vCPUs (Intel Xeon).", "VASP, optB86b-vdW single point with band energies (6 atoms, 5×5×5 k-mesh, bands at 70 k-points): 22 s on 16 vCPUs (AMD EPYC).", "Together these used 23 vCPU-minutes."]}}